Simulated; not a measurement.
{"formula": "C8H15F6N2P", "space_group": "P2_1/m", "property": "effective masses", "method": {"name": "r²SCAN+rVV10 without spin–orbit coupling or phonons, as the bare bands' conductivity masses, averaged over each edge's carriers at 300 K", "program": "The DFT code and BoltzTraP2 26.3.1"}, "notes": ["A carrier's mass is the harmonic mean over directions.", "The distance to the next band is the least at one k-point, among the states within 0.1 eV of the edge.", "A density-of-states mass gives the effective density of states at 300 K, and can lie under the conductivity mass where a band isn't parabolic.", "Values are capped at 50 mₑ. A heavier mass is only rough, and the interpolation's noise can make it far too light.", "Coordinates of k are in the reciprocal axes of the conventional cell.", "The remaining notes are on the crystal's structure and ground state.", "In a crystal of molecules, the gap in r²SCAN+rVV10 was typically 35 to 45% narrower than by G₀W₀ in our tests."], "values": {"electron_mass_mₑ": 7.7, "electron_masses_by_direction_mₑ": {"at 6° from c": 3.8, "along b": 10, "at 6° from the normal to the bc plane": 30}, "electron_density_of_states_mass_mₑ": 7.7, "effective_density_of_conduction_states_at_300_K_per_cm3": 5.3e+20, "conduction_bottom_at": "zone-boundary point k = (0, 0, 0.5)", "distance_to_the_next_conduction_band_eV": 0.0, "hole_mass_mₑ": 29, "hole_masses_by_direction_mₑ": {"along b": 13, "along c": 39, "normal to the bc plane": "over 50"}, "hole_density_of_states_mass_mₑ": 14, "effective_density_of_valence_states_at_300_K_per_cm3": 1.3e+21, "valence_top_at": "zone-boundary point k = (0, 0, 0.5)", "distance_to_the_next_valence_band_eV": 0.0}, "structure": {"cell": {"a": 7.916, "b": 8.273, "c": 8.987, "beta": 104.5}, "sites": [["C", "2e", -0.0022, 0.25, 0.3479], ["C", "2e", 0.188, 0.25, 0.4378], ["C", "2e", 0.2406, 0.25, 0.1725], ["C", "2e", 0.3674, 0.25, 0.9474], ["C", "2e", 0.478, 0.25, 0.3623], ["C", "2e", 0.5276, 0.25, 0.228], ["C", "4f", 0.2308, 0.0987, 0.5368], ["H", "2e", 0.1068, 0.25, 0.1073], ["H", "2e", 0.2308, 0.25, 0.8855], ["H", "2e", 0.5553, 0.25, 0.4794], ["H", "2e", 0.6541, 0.25, 0.204], ["H", "2e", 0.9176, 0.25, 0.43], ["H", "4f", 0.0335, 0.6425, 0.7243], ["H", "4f", 0.1488, 0.0975, 0.6181], ["H", "4f", 0.2046, -0.0099, 0.4665], ["H", "4f", 0.3671, 0.098, 0.6022], ["H", "4f", 0.4326, 0.1431, 0.9181], ["P", "2e", 0.8084, 0.25, 0.8229], ["N", "2e", 0.2985, 0.25, 0.3252], ["N", "2e", 0.3772, 0.25, 0.1114], ["F", "2e", 0.8333, 0.25, 0.6489], ["F", "2e", 0.7841, 0.25, -0.0038], ["F", "4f", 0.0435, 0.6118, 0.1307], ["F", "4f", 0.34, 0.6118, 0.2258]], "relaxed_in": "r²SCAN+rVV10", "starting_structure": "a measured one from the Crystallography Open Database"}, "ground_state": {"method": "r²SCAN+rVV10", "program": "dft", "energy_above_hull_meV_per_atom": 101, "magnetic_order": "none"}, "notes_on_the_results": {"notes": ["Holes, whose edge lies at the zone-boundary point k = (0, 0, 0.5): 13.1 mₑ along b, 39.3 along c and 310 normal to the bc plane, with a harmonic mean of 28.6. Their density-of-states mass, with all bands and valleys, is 14.1 mₑ. At the edge's own wavevector, the next band lies 0.11 eV lower. Among the states within 0.1 eV of the edge, that vertical distance falls to zero.", "The remaining notes are on the crystal's structure and ground state.", "Its volume ends 7% smaller than in the measured structure from which it began. The calculation leaves out thermal and zero-point expansion."], "on_the_method": {"known_error": "We have no test on crystals of molecules or on bands as narrow as its electrons' and holes', whose masses depend strongly on the functional, and whose real carriers often hop as small polarons."}}, "run_times": {"this_property": ["r²SCAN+rVV10 single point with band energies, 5 runs (64 atoms, 3×3×3 k-mesh): from 11 s (bands at 33 k-points) to 57 s (bands at 320 k-points) on 16 vCPUs, summing to 2.4 min.", "BoltzTraP2, band interpolation and Boltzmann transport (64 atoms, 5 bands, 307 irreducible k-points): 3 s on 4 vCPUs (AMD EPYC).", "Together these used 39 vCPU-minutes."]}}